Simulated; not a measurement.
{"material": "In₀.₃₁₂₅Al₀.₆₈₇₅As₀.₆₂₅P₀.₃₇₅/Ge on Ge(110)", "family": "junctions between semiconductors of different families", "design": {"substrate": "Ge", "face": "110", "first": "In0.3125Al0.6875As0.625P0.375", "second": "Ge"}, "junction": "In₀.₃₁₂₅Al₀.₆₈₇₅As₀.₆₂₅P₀.₃₇₅/Ge on Ge(110)", "substrate": "Ge", "face": "110", "method": "VASP. Each layer is strained to the substrate's lattice and relaxed in r²SCAN+rVV10. Its band edges are HSE06's, plus the shift that spin–orbit coupling gives the valence edge in r²SCAN. A superlattice of the two, relaxed in r²SCAN, lines them up. An alloy's conduction edge is the centre of its lowest unfolded valley. Its valence edge comes from the centre of its cell's three top levels, split again by the standard three-band formula, with its parents' calculated splitting under this strain and the cell's own strength of spin–orbit coupling.", "check_against_measurements": {"summary": "Against 14 measured junctions between families, the barrier for holes missed by 0.38 eV on average and by up to 0.75. Ten have germanium or its tin alloy as one side, six of them from one laboratory, and all ten steps came out too large in size. Only two join a III–V to a II–VI, and both came out about 0.2 eV too small. The other two, with silicon and copper chloride, came out 0.6 eV too small, and silicon-rich layers were left out of these rules after that was seen. Ten were measured on (001), where the offset depends on the interface's make-up, and all were calculated on (110). Barriers for electrons missed by 0.34 on average, their changes were no better than predicting none, and the gaps weren't scored.", "properties": {"barrier for holes": {"bar": "missed, with values 0.38 eV off on average against a bar of 0.34, though its error in a change is 0.17 where predicting no change has 0.49", "least_change_taken_as_resolved": "0.65 eV"}}, "failed": {"barrier for electrons": "an error in a change of 0.34 eV, against a bar of 0.17 and 0.33 for predicting no change"}}, "limits": "The atoms are at rest and the interfaces abrupt. Each layer is taken as coherent and uniform, whether or not it could be grown so. This method's gaps are mostly too small, by up to about 0.3 eV in cubic III–V compounds, 0.5 in cubic II–VI ones and 0.9 in ZnO, so it can close a narrow gap that is really open. Real interfaces between families mix and dope each other, which is left out. Against the centre of the top levels in cells of 256 atoms, in r²SCAN without spin–orbit coupling, an alloy's valence edge was mostly within 0.04 eV, but up to 0.12 too low in alloys of very unlike anions, whose highest, partly localised level lay up to 0.18 above it. The small cell also mixes the valleys, so the conduction edge can lie 0.3 eV above the cell's lowest level, and is then uncertain by about 0.1.", "definition": "A barrier is the step in energy that a carrier meets in passing from the first layer into the second, as the mean of the superlattice's two interfaces. For electrons it is the second layer's conduction edge less the first's, and for holes the first layer's valence edge less the second's.", "barriers_eV": {"HSE06": {"electrons": -0.06, "holes": -1.016}, "HSE06 with spin–orbit coupling": {"electrons": -0.06, "holes": -1.051}}, "alignment_as_calculated": "of type I, with both carriers in the second layer, though its smaller barrier is near enough to zero for the method's error to change the type", "first_layer": {"material": "In0.3125Al0.6875As0.625P0.375", "cell": "one special quasirandom structure of 32 atoms", "unstrained_a_by_Vegards_law_A": 5.721, "mean_strain_in_plane_percent": -1.24, "strain_along_growth_axis_percent": 0.59, "mean_tensile_stress_in_plane_GPa": -1.9, "mean_bond_lengths_A": {"Al–As": 2.443, "Al–P": 2.383, "In–As": 2.584, "In–P": 2.524}, "band_gap_eV": {"HSE06": 1.888, "HSE06 with spin–orbit coupling": 1.827}, "HSE06_valleys_above_conduction_edge_eV": {"X": [0.14, 0.14, 0.0], "Δ": [0.26, 0.26, 0.13], "Γ": [0.51], "L": [0.78, 0.76, 0.6, 0.6]}, "splitting_of_top_two_valence_bands_from_its_parents_under_this_strain_eV": 0.085, "small_cells_own_highest_level_above_the_valence_edge_eV": 0.001, "structure_before_relaxing": {"cell_A": [[7.99, 0.0, 0.0], [0.0, 11.3, 0.0], [0.0, 0.0, 8.152]], "symbols": ["In", "As", "In", "P", "Al", "As", "In", "As", "Al", "As", "Al", "P", "In", "As", "Al", "P", "Al", "P", "Al", "As", "Al", "P", "In", "As", "Al", "As", "Al", "P", "Al", "As", "Al", "As"], "positions_A": [[0.0, 0.0, 1.019], [0.0, 1.412, 3.057], [1.998, 2.825, 3.057], [1.998, 4.238, 1.019], [0.0, 0.0, 5.095], [0.0, 1.412, 7.133], [1.998, 2.825, 7.133], [1.998, 4.238, 5.095], [0.0, 5.65, 1.019], [0.0, 7.062, 3.057], [1.998, 8.475, 3.057], [1.998, 9.888, 1.019], [0.0, 5.65, 5.095], [0.0, 7.062, 7.133], [1.998, 8.475, 7.133], [1.998, 9.888, 5.095], [3.995, 0.0, 1.019], [3.995, 1.412, 3.057], [5.993, 2.825, 3.057], [5.993, 4.238, 1.019], [3.995, 0.0, 5.095], [3.995, 1.412, 7.133], [5.993, 2.825, 7.133], [5.993, 4.238, 5.095], [3.995, 5.65, 1.019], [3.995, 7.062, 3.057], [5.993, 8.475, 3.057], [5.993, 9.888, 1.019], [3.995, 5.65, 5.095], [3.995, 7.062, 7.133], [5.993, 8.475, 7.133], [5.993, 9.888, 5.095]]}, "structure_after_relaxing": {"cell_A": [[7.99, 0.0, 0.0], [0.0, 11.3, 0.0], [0.0, 0.0, 8.139]], "symbols": ["In", "As", "In", "P", "Al", "As", "In", "As", "Al", "As", "Al", "P", "In", "As", "Al", "P", "Al", "P", "Al", "As", "Al", "P", "In", "As", "Al", "As", "Al", "P", "Al", "As", "Al", "As"], "positions_A": [[-0.009, -0.133, 1.039], [-0.08, 1.381, 3.141], [2.07, 2.819, 3.003], [2.005, 4.386, 1.021], [0.042, -0.102, 5.066], [0.018, 1.292, 7.034], [2.074, 2.821, 7.179], [2.101, 4.319, 5.092], [0.031, 5.692, 1.032], [0.014, 7.22, 2.933], [2.041, 8.567, 3.048], [2.126, 9.816, 1.027], [-0.032, 5.754, 5.073], [0.007, 7.197, 7.238], [2.043, 8.564, 7.123], [2.023, 9.872, 5.072], [4.005, -0.062, 1.029], [4.073, 1.264, 3.028], [5.912, 2.76, 3.043], [5.982, 4.293, 1.118], [3.967, -0.029, 5.072], [3.98, 1.178, 7.142], [5.918, 2.782, 7.128], [5.87, 4.225, 4.981], [3.964, 5.7, 1.032], [3.982, 7.099, 3.049], [5.952, 8.522, 3.003], [5.863, 9.801, 1.019], [4.011, 5.752, 5.074], [3.996, 7.078, 7.126], [5.955, 8.521, 7.171], [5.98, 9.851, 5.085]]}}, "second_layer": {"material": "Ge", "cell": "four atoms", "unstrained_a_by_Vegards_law_A": 5.65, "mean_strain_in_plane_percent": 0.0, "strain_along_growth_axis_percent": -0.0, "mean_tensile_stress_in_plane_GPa": -0.1, "mean_bond_lengths_A": {"Ge–Ge": 2.447}, "band_gap_eV": {"HSE06": 0.812, "HSE06 with spin–orbit coupling": 0.716}, "HSE06_valleys_above_conduction_edge_eV": {"L": [-0.0, -0.0, 0.0, 0.0], "Γ": [0.09], "Δ": [0.24, 0.24, 0.24], "X": [0.44, 0.44, 0.44]}, "r2SCAN_splitting_of_top_two_valence_bands_eV": 0.0, "structure_before_relaxing": {"cell_A": [[3.995, 0.0, 0.0], [0.0, 5.65, 0.0], [0.0, 0.0, 3.995]], "symbols": ["Ge", "Ge", "Ge", "Ge"], "positions_A": [[0.0, 0.0, 0.999], [0.0, 1.412, 2.996], [1.998, 2.825, 2.996], [1.998, 4.238, 0.999]]}, "structure_after_relaxing": {"cell_A": [[3.995, 0.0, 0.0], [0.0, 5.65, 0.0], [0.0, 0.0, 3.995]], "symbols": ["Ge", "Ge", "Ge", "Ge"], "positions_A": [[0.0, 0.0, 0.999], [0.0, 1.412, 2.996], [1.998, 2.825, 2.996], [1.998, 4.238, 0.999]]}}, "superlattice_before_relaxing": {"cell_A": [[7.99, 0.0, 0.0], [0.0, 11.3, 0.0], [0.0, 0.0, 32.258]], "symbols": ["In", "As", "In", "P", "Al", "As", "In", "As", "Al", "As", "Al", "P", "In", "As", "Al", "P", "Al", "P", "Al", "As", "Al", "P", "In", "As", "Al", "As", "Al", "P", "Al", "As", "Al", "As", "In", "As", "In", "P", "Al", "As", "In", "As", "Al", "As", "Al", "P", "In", "As", "Al", "P", "Al", "P", "Al", "As", "Al", "P", "In", "As", "Al", "As", "Al", "P", "Al", "As", "Al", "As", "Ge", "Ge", "Ge", "Ge", "Ge", "Ge", "Ge", "Ge", "Ge", "Ge", "Ge", "Ge", "Ge", "Ge", "Ge", "Ge", "Ge", "Ge", "Ge", "Ge", "Ge", "Ge", "Ge", "Ge", "Ge", "Ge", "Ge", "Ge", "Ge", "Ge", "Ge", "Ge", "Ge", "Ge", "Ge", "Ge", "Ge", "Ge", "Ge", "Ge", "Ge", "Ge", "Ge", "Ge", "Ge", "Ge", "Ge", "Ge", "Ge", "Ge", "Ge", "Ge", "Ge", "Ge", "Ge", "Ge", "Ge", "Ge", "Ge", "Ge", "Ge", "Ge", "Ge", "Ge"], "positions_A": [[7.981, 11.167, 1.039], [7.911, 1.381, 3.141], [2.07, 2.819, 3.003], [2.005, 4.386, 1.021], [0.042, 11.198, 5.066], [0.018, 1.292, 7.034], [2.074, 2.821, 7.179], [2.101, 4.319, 5.092], [0.031, 5.692, 1.032], [0.014, 7.22, 2.933], [2.041, 8.567, 3.048], [2.126, 9.816, 1.027], [7.959, 5.754, 5.073], [0.007, 7.197, 7.238], [2.043, 8.564, 7.123], [2.023, 9.872, 5.072], [4.005, 11.238, 1.029], [4.073, 1.264, 3.028], [5.912, 2.76, 3.043], [5.982, 4.293, 1.118], [3.967, 11.271, 5.072], [3.98, 1.178, 7.142], [5.918, 2.782, 7.128], [5.87, 4.225, 4.981], [3.964, 5.7, 1.032], [3.982, 7.099, 3.049], [5.952, 8.522, 3.003], [5.863, 9.801, 1.019], [4.011, 5.752, 5.074], [3.996, 7.078, 7.126], [5.955, 8.521, 7.171], [5.98, 9.851, 5.085], [7.981, 11.167, 9.178], [7.911, 1.381, 11.28], [2.07, 2.819, 11.142], [2.005, 4.386, 9.16], [0.042, 11.198, 13.205], [0.018, 1.292, 15.173], [2.074, 2.821, 15.318], [2.101, 4.319, 13.23], [0.031, 5.692, 9.171], [0.014, 7.22, 11.072], [2.041, 8.567, 11.187], [2.126, 9.816, 9.166], [7.959, 5.754, 13.212], [0.007, 7.197, 15.377], [2.043, 8.564, 15.262], [2.023, 9.872, 13.211], [4.005, 11.238, 9.168], [4.073, 1.264, 11.167], [5.912, 2.76, 11.181], [5.982, 4.293, 9.257], [3.967, 11.271, 13.211], [3.98, 1.178, 15.28], [5.918, 2.782, 15.267], [5.87, 4.225, 13.12], [3.964, 5.7, 9.171], [3.982, 7.099, 11.187], [5.952, 8.522, 11.141], [5.863, 9.801, 9.157], [4.011, 5.752, 13.213], [3.996, 7.078, 15.265], [5.955, 8.521, 15.31], [5.98, 9.851, 13.224], [7.99, 0.0, 17.276], [7.99, 1.412, 19.274], [1.998, 2.825, 19.274], [1.998, 4.238, 17.276], [7.99, 0.0, 21.271], [7.99, 1.412, 23.269], [1.998, 2.825, 23.269], [1.998, 4.238, 21.271], [7.99, 0.0, 25.267], [7.99, 1.412, 27.264], [1.998, 2.825, 27.264], [1.998, 4.238, 25.267], [7.99, 0.0, 29.262], [7.99, 1.412, 31.259], [1.998, 2.825, 31.259], [1.998, 4.238, 29.262], [7.99, 5.65, 17.276], [7.99, 7.062, 19.274], [1.998, 8.475, 19.274], [1.998, 9.888, 17.276], [7.99, 5.65, 21.271], [7.99, 7.062, 23.269], [1.998, 8.475, 23.269], [1.998, 9.888, 21.271], [7.99, 5.65, 25.267], [7.99, 7.062, 27.264], [1.998, 8.475, 27.264], [1.998, 9.888, 25.267], [7.99, 5.65, 29.262], [7.99, 7.062, 31.259], [1.998, 8.475, 31.259], [1.998, 9.888, 29.262], [3.995, 0.0, 17.276], [3.995, 1.412, 19.274], [5.993, 2.825, 19.274], [5.993, 4.238, 17.276], [3.995, 0.0, 21.271], [3.995, 1.412, 23.269], [5.993, 2.825, 23.269], [5.993, 4.238, 21.271], [3.995, 0.0, 25.267], [3.995, 1.412, 27.264], [5.993, 2.825, 27.264], [5.993, 4.238, 25.267], [3.995, 0.0, 29.262], [3.995, 1.412, 31.259], [5.993, 2.825, 31.259], [5.993, 4.238, 29.262], [3.995, 5.65, 17.276], [3.995, 7.062, 19.274], [5.993, 8.475, 19.274], [5.993, 9.888, 17.276], [3.995, 5.65, 21.271], [3.995, 7.062, 23.269], [5.993, 8.475, 23.269], [5.993, 9.888, 21.271], [3.995, 5.65, 25.267], [3.995, 7.062, 27.264], [5.993, 8.475, 27.264], [5.993, 9.888, 25.267], [3.995, 5.65, 29.262], [3.995, 7.062, 31.259], [5.993, 8.475, 31.259], [5.993, 9.888, 29.262]]}, "superlattice_after_relaxing": {"cell_A": [[7.99, 0.0, 0.0], [0.0, 11.3, 0.0], [0.0, 0.0, 32.258]], "symbols": ["In", "As", "In", "P", "Al", "As", "In", "As", "Al", "As", "Al", "P", "In", "As", "Al", "P", "Al", "P", "Al", "As", "Al", "P", "In", "As", "Al", "As", "Al", "P", "Al", "As", "Al", "As", "In", "As", "In", "P", "Al", "As", "In", "As", "Al", "As", "Al", "P", "In", "As", "Al", "P", "Al", "P", "Al", "As", "Al", "P", "In", "As", "Al", "As", "Al", "P", "Al", "As", "Al", "As", "Ge", "Ge", "Ge", "Ge", "Ge", "Ge", "Ge", "Ge", "Ge", "Ge", "Ge", "Ge", "Ge", "Ge", "Ge", "Ge", "Ge", "Ge", "Ge", "Ge", "Ge", "Ge", "Ge", "Ge", "Ge", "Ge", "Ge", "Ge", "Ge", "Ge", "Ge", "Ge", "Ge", "Ge", "Ge", "Ge", "Ge", "Ge", "Ge", "Ge", "Ge", "Ge", "Ge", "Ge", "Ge", "Ge", "Ge", "Ge", "Ge", "Ge", "Ge", "Ge", "Ge", "Ge", "Ge", "Ge", "Ge", "Ge", "Ge", "Ge", "Ge", "Ge", "Ge", "Ge"], "positions_A": [[7.979, 11.206, 0.975], [7.912, 1.267, 3.183], [2.068, 2.692, 2.952], [2.003, 4.237, 0.93], [0.041, 11.07, 5.081], [0.016, 1.177, 7.038], [2.071, 2.714, 7.124], [2.103, 4.217, 5.031], [0.028, 5.572, 1.004], [0.018, 7.103, 2.905], [2.034, 8.464, 3.039], [2.098, 9.789, 1.06], [7.958, 5.65, 5.054], [0.007, 7.079, 7.223], [2.039, 8.444, 7.106], [2.022, 9.75, 5.069], [4.009, 11.195, 1.066], [4.072, 1.144, 3.092], [5.914, 2.625, 3.033], [5.984, 4.15, 1.083], [3.968, 11.143, 5.099], [3.982, 1.073, 7.136], [5.921, 2.677, 7.084], [5.865, 4.132, 4.939], [3.965, 5.583, 1.022], [3.979, 6.992, 3.034], [5.959, 8.411, 2.968], [5.892, 9.761, 1.016], [4.007, 5.655, 5.063], [3.995, 6.966, 7.12], [5.959, 8.402, 7.146], [5.98, 9.725, 5.063], [7.981, 11.067, 9.194], [7.912, 1.283, 11.302], [2.074, 2.714, 11.109], [2.007, 4.266, 9.117], [0.035, 11.076, 13.212], [0.005, 1.159, 15.219], [2.057, 2.727, 15.332], [2.1, 4.195, 13.211], [0.034, 5.571, 9.147], [0.015, 7.095, 11.047], [2.039, 8.446, 11.127], [2.123, 9.709, 9.129], [7.953, 5.614, 13.18], [0.004, 7.12, 15.314], [2.023, 8.511, 15.167], [2.021, 9.772, 13.118], [4.005, 11.124, 9.147], [4.074, 1.156, 11.133], [5.91, 2.649, 11.141], [5.984, 4.176, 9.218], [3.973, 11.153, 13.16], [3.991, 1.122, 15.189], [5.934, 2.728, 15.277], [5.863, 4.101, 13.079], [3.963, 5.58, 9.154], [3.979, 6.978, 11.17], [5.952, 8.393, 11.081], [5.866, 9.692, 9.12], [4.009, 5.626, 13.199], [3.997, 7.039, 15.221], [5.972, 8.479, 15.248], [5.98, 9.735, 13.137], [7.994, -0.02, 17.344], [7.992, 1.532, 19.253], [1.995, 2.953, 19.33], [2.005, 4.346, 17.342], [7.991, 0.128, 21.266], [7.992, 1.528, 23.273], [1.999, 2.939, 23.317], [1.996, 4.345, 21.328], [7.991, 0.111, 25.262], [7.991, 1.517, 27.255], [1.996, 2.935, 27.294], [1.999, 4.358, 25.305], [7.997, 0.123, 29.258], [7.998, 1.537, 31.234], [2.024, 2.916, 31.23], [2.003, 4.375, 29.27], [7.994, 5.743, 17.347], [7.989, 7.195, 19.311], [2.002, 8.595, 19.289], [2.01, 9.899, 17.224], [7.99, 5.76, 21.294], [7.99, 7.184, 23.284], [2.001, 8.597, 23.29], [1.998, 10.013, 21.284], [7.99, 5.772, 25.284], [7.988, 7.184, 27.279], [1.996, 8.596, 27.316], [1.999, 10.001, 25.302], [7.992, 5.79, 29.28], [7.987, 7.105, 31.338], [2.017, 8.511, 31.311], [2.001, 10.0, 29.337], [3.992, 0.018, 17.282], [3.995, 1.545, 19.23], [5.997, 2.956, 19.303], [5.988, 4.346, 17.302], [3.996, 0.128, 21.25], [3.995, 1.525, 23.274], [5.993, 2.937, 23.309], [5.995, 4.342, 21.314], [3.995, 0.116, 25.283], [3.995, 1.522, 27.292], [5.995, 2.937, 27.303], [5.992, 4.354, 25.304], [3.989, 0.128, 29.311], [3.989, 1.448, 31.373], [5.967, 2.885, 31.232], [5.987, 4.375, 29.288], [3.993, 5.752, 17.335], [3.998, 7.197, 19.305], [5.99, 8.601, 19.309], [5.98, 9.91, 17.256], [3.996, 5.752, 21.283], [3.996, 7.178, 23.274], [5.99, 8.597, 23.297], [5.993, 10.015, 21.298], [3.997, 5.773, 25.279], [3.998, 7.193, 27.27], [5.994, 8.603, 27.314], [5.992, 10.003, 25.302], [3.993, 5.785, 29.257], [3.998, 7.076, 31.32], [5.973, 8.504, 31.276], [5.99, 10.014, 29.328]]}, "run_times": ["r²SCAN+rVV10 relaxation of a strained layer in VASP, 2 runs (4 to 32 atoms): 65 to 1,615 s each on 16 vCPUs (AMD EPYC, Intel Xeon).", "r²SCAN and HSE06 levels of a strained layer in VASP, 2 runs (4 to 32 atoms): 246 to 699 s each on 16 vCPUs (AMD EPYC, Intel Xeon).", "r²SCAN levels of a strained layer, without and with spin–orbit coupling, in VASP, 2 runs (4 to 32 atoms): 62 to 819 s each on 16 vCPUs (AMD EPYC, Intel Xeon).", "r²SCAN relaxation of the superlattice in VASP (128 atoms): 2,163 s on 60 vCPUs (Intel Xeon)."]}